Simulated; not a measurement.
{"material": "amorphous SiO₂/largely crystalline HfO₂ with an oxide layer of 50% Sm and 50% V", "family": "dipole layers between amorphous silica and largely crystalline hafnia", "design": {"dopant": "Sm", "codopant": "V", "share": 50}, "added_cations_1e14_per_cm2": {"Sm": 3.63, "V": 3.63}, "method": "Learned potentials made this structure. NEP89 quenched the two films, and PET-MAD relaxed them, and then, with every mass set to 25 u, melted the middle of the stack at 5000 K, held it at 3200 K for 4.5 ps, cooled it to 1400 K in 9 ps and then to 100 K, and relaxed it. r²SCAN in our DFT code at 500 eV (PAW, Γ point, dipole correction) then relaxed it for up to 12 steps, towards 0.12 eV/Å. Atoms tagged 0 stayed where the potentials put them, and those tagged 2 moved as one body. The undoped stacks' and crystalline oxides' values were calculated beforehand in our DFT code, with the same PAW files. A threshold shift is the vacuum step of a blank, which is the same stack with a layer of HfO₂, less this stack's. The learned potential is poor for open 4f shells, so it melted Y in place of Sm, and only the DFT relaxation tells the two apart. There Sm is trivalent, with its 4f electrons held in the core, so their levels are left out of the gap.", "check_against_measurements": "This method missed its check: for six elements, differences between mean shifts were 0.32 V off, where 0.25 was allowed and predicting no change gives 0.44. That supports a large change's direction, and not its size. The other quantities are unchecked. No measured shift was compared for Sm. No measured shift was compared for V.", "limits": "There is no silicon channel, gate metal or fixed charge, and the layer was put at the interface by hand. The potentials have no explicit long-range electrostatics. PET-MAD's energies favour large dipoles more than r²SCAN's do, so it probably exaggerates differences between layers. The slab's free faces can set its gap. The melt's height is fixed by an assumed volume for each oxide, which the added thickness mostly repeats.", "note": "This is one small glass. Its step scatters from glass to glass by 0.6 to 1.2 V, depending on the layer, so only the mean of many is a prediction. A state's shares are as our DFT code divides it among the atoms, and another division would give other shares.", "caution": "Some of these results are doubtful; see the notes after them.", "zero_of_the_shifts": "The blank only adds HfO₂ to HfO₂, which should shift nothing, yet its vacuum step lies 0.26 ± 0.05 V from that of the stack with no layer, for an unknown cause. So the zero of these shifts is unsure by about that much, and those from the blank were mostly more negative than the measured ones. This layer's mean shift is negative from the blank and positive from the stack with no layer, so the calculation doesn't show which way it moves a threshold.", "threshold_shift_of_all_cells_V": {"mean": -0.241, "standard_error": 0.066, "cells": 127, "mean_from_the_stack_with_no_layer": 0.026}, "r2SCAN": {"vacuum_step_hafnia_less_silica_eV": -1.674, "slab_gap_eV": 2.438, "highest_filled_state_shares": {"Si": 0.0, "O": 0.94, "Hf": 0.05, "Sm": 0.0, "V": 0.0}, "lowest_empty_state_shares": {"Si": 0.01, "O": 0.28, "Hf": 0.01, "Sm": 0.0, "V": 0.69}, "threshold_shift_V": -0.409, "largest_force_left_eV_per_angstrom": 1.012, "dopants": {"Sm": {"effective_coordination_number": 5.13, "oxygen_bond_angstrom": 2.303, "share_of_its_oxygens_on_Si": 0.42, "share_of_its_oxygens_on_Hf": 0.58}, "V": {"effective_coordination_number": 3.9, "oxygen_bond_angstrom": 1.71, "share_of_its_oxygens_on_Si": 0.25, "share_of_its_oxygens_on_Hf": 0.62}}, "Si_O_Si_bridges": 42, "oxygens_on_one_Si": 12, "O_O_bonds": 0}, "structure_from_the_learned_potentials": {"cell_angstrom": [10.5, 10.5, 30.0], "elements": "Si Si Si O O Si O Si O O O O O Si O Si O Si O O O Si O O Si O O O O O Si Si Si O Si Si O Si O O O O Si O Si O O O O O Si Si O O O Si Si O O O Si O O Si O O O O O O O O Hf O O O Hf O O O O O O O O O O O Hf Hf O O O O Hf O Hf Hf Hf Hf Hf O O O O Hf O Hf O Hf Hf O O O O Hf O O Hf O Hf Hf Hf O O Hf Hf O Hf Hf O O O O Hf O O O O O O O O O Sm O O V V V O Sm O O O O O O O O O Sm O O O O V Sm", "tags": "100000100111101010100010000011111100110000011010001111111110111101101000122212212212222111111221112121211212122211211122211221112212212111221221111111111111111111111111", "positions_angstrom": [[4.562, 6.271, 12.069], [4.351, 6.326, 8.944], [2.448, 8.462, 8.095], [2.838, 4.144, 6.255], [7.627, 9.33, 5.397], [5.653, 1.527, 7.844], [4.928, 0.954, 9.188], [7.677, 0.293, 6.091], [6.146, 0.677, 6.525], [3.052, 6.095, 12.705], [9.597, 8.329, 10.275], [4.094, 6.332, 10.51], [7.268, 8.743, 11.534], [7.079, 5.138, 6.197], [7.888, 1.749, 14.599], [1.261, 4.443, 6.504], [2.048, 4.268, 10.834], [0.442, 7.311, 6.445], [4.804, 9.538, 10.84], [1.574, 8.473, 6.711], [0.241, 3.421, 5.703], [9.214, 2.897, 6.02], [8.532, 2.76, 11.996], [8.537, 1.519, 5.36], [8.112, 7.9, 6.027], [5.745, 7.101, 8.785], [7.882, 7.853, 7.648], [10.353, 6.924, 7.896], [10.105, 3.594, 10.122], [9.035, 1.24, 9.85], [0.15, 7.437, 9.416], [1.836, 0.804, 11.732], [8.407, 7.674, 11.159], [0.411, 6.058, 10.199], [7.291, 6.694, 8.637], [4.309, 4.074, 6.933], [5.768, 10.09, 13.287], [0.748, 9.787, 17.139], [3.362, 9.729, 8.443], [4.557, 2.524, 7.245], [8.149, 4.062, 5.635], [8.451, 0.153, 7.509], [8.473, 1.536, 8.378], [0.464, 1.601, 11.554], [3.892, 10.376, 9.808], [7.405, 5.312, 7.789], [1.452, 8.349, 9.355], [3.285, 7.091, 8.009], [7.002, 2.208, 8.447], [9.685, 7.836, 5.593], [5.743, 9.05, 12.064], [9.621, 2.293, 10.945], [7.87, 6.52, 10.13], [3.069, 3.739, 13.346], [0.88, 1.918, 14.792], [0.942, 0.352, 14.493], [3.921, 2.36, 13.073], [2.39, 0.035, 10.446], [3.166, 1.74, 11.846], [4.376, 4.826, 8.368], [2.175, 4.781, 12.391], [9.016, 6.954, 12.486], [0.667, 4.959, 12.961], [0.812, 4.554, 9.749], [0.984, 4.418, 8.124], [5.53, 2.37, 12.964], [3.818, 1.61, 14.51], [9.368, 2.627, 7.618], [1.541, 9.937, 15.706], [7.318, 6.586, 5.462], [1.026, 5.926, 5.867], [5.529, 4.662, 6.007], [9.121, 8.01, 19.275], [3.771, 6.381, 22.817], [6.258, 1.134, 24.576], [3.771, 9.88, 22.819], [9.287, 4.654, 19.109], [6.301, 6.381, 22.619], [1.054, 6.377, 22.64], [8.054, 6.14, 19.548], [6.258, 4.632, 24.574], [3.459, 1.127, 24.637], [2.356, 1.213, 20.28], [8.698, 8.128, 24.64], [1.013, 4.627, 24.596], [6.258, 8.137, 24.569], [9.028, 2.874, 22.825], [5.55, 2.565, 18.545], [6.194, 9.789, 20.545], [5.807, 0.98, 14.668], [5.094, 8.095, 21.069], [5.604, 4.599, 20.892], [10.364, 8.016, 21.017], [6.3, 9.888, 22.615], [2.31, 6.378, 24.22], [0.134, 6.412, 18.963], [1.419, 6.461, 20.572], [0.733, 6.318, 16.83], [10.146, 1.125, 23.12], [1.318, 2.959, 20.568], [7.551, 9.879, 24.204], [5.129, 9.767, 18.831], [1.055, 9.879, 22.639], [7.749, 8.746, 18.003], [9.927, 4.819, 17.186], [2.31, 2.876, 24.219], [1.713, 4.763, 15.972], [10.143, 4.625, 23.122], [2.575, 6.79, 17.628], [7.551, 6.378, 24.206], [2.31, 9.878, 24.22], [9.028, 9.876, 22.823], [5.167, 6.639, 18.848], [2.636, 2.453, 17.272], [6.303, 2.877, 22.617], [6.322, 2.725, 20.493], [4.627, 5.189, 16.654], [0.098, 2.841, 18.876], [7.551, 2.875, 24.206], [3.458, 8.128, 24.636], [4.889, 4.63, 23.1], [9.207, 1.253, 19.218], [6.295, 6.539, 20.513], [1.055, 2.872, 22.638], [3.774, 2.879, 22.821], [6.071, 9.263, 17.164], [1.254, 9.87, 20.435], [5.112, 1.135, 20.975], [4.888, 8.132, 23.098], [4.891, 1.13, 23.1], [7.487, 0.766, 20.058], [1.014, 8.129, 24.597], [8.697, 4.625, 24.638], [4.937, 7.859, 16.396], [10.144, 8.128, 23.122], [8.048, 1.77, 17.24], [10.325, 1.288, 20.98], [0.047, 8.331, 17.274], [1.015, 1.13, 24.597], [8.701, 1.124, 24.638], [10.101, 0.562, 17.058], [9.028, 6.377, 22.828], [3.457, 4.629, 24.635], [5.642, 5.146, 12.416], [0.596, 2.965, 16.66], [5.932, 3.019, 15.669], [7.384, 10.024, 15.612], [9.887, 5.951, 13.659], [6.695, 2.956, 17.237], [4.274, 6.617, 17.411], [9.813, 10.384, 14.511], [7.163, 3.804, 13.157], [5.154, 0.451, 16.492], [8.767, 4.926, 14.293], [7.388, 4.367, 17.59], [1.639, 10.428, 13.091], [7.584, 8.311, 20.61], [2.33, 8.205, 20.399], [0.037, 6.831, 14.926], [10.315, 4.606, 20.946], [5.113, 7.681, 12.61], [3.526, 3.608, 15.722], [8.165, 3.118, 19.825], [1.834, 10.103, 18.31], [9.977, 9.884, 19.382], [2.346, 4.654, 20.348], [8.666, 0.609, 15.589], [3.682, 0.977, 18.431]]}, "structure_after_r2SCAN": {"cell_angstrom": [10.5, 10.5, 30.0], "elements": "Si Si Si O O Si O Si O O O O O Si O Si O Si O O O Si O O Si O O O O O Si Si Si O Si Si O Si O O O O Si O Si O O O O O Si Si O O O Si Si O O O Si O O Si O O O O O O O O Hf O O O Hf O O O O O O O O O O O Hf Hf O O O O Hf O Hf Hf Hf Hf Hf O O O O Hf O Hf O Hf Hf O O O O Hf O O Hf O Hf Hf Hf O O Hf Hf O Hf Hf O O O O Hf O O O O O O O O O Sm O O V V V O Sm O O O O O O O O O Sm O O O O V Sm", "tags": "100000100111101010100010000011111100110000011010001111111110111101101000122212212212222111111221112121211212122211211122211221112212212111221221111111111111111111111111", "positions_angstrom": [[4.468, 6.371, 12.026], [4.351, 6.326, 8.944], [2.448, 8.462, 8.095], [2.838, 4.144, 6.255], [7.627, 9.33, 5.397], [5.653, 1.527, 7.844], [4.922, 0.96, 9.182], [7.677, 0.293, 6.091], [6.146, 0.677, 6.525], [2.989, 6.127, 12.69], [9.608, 8.26, 10.352], [3.987, 6.457, 10.479], [7.309, 8.666, 11.673], [7.079, 5.138, 6.197], [7.825, 1.657, 14.962], [1.261, 4.443, 6.504], [2.054, 4.266, 10.844], [0.442, 7.311, 6.445], [4.996, 9.479, 10.731], [1.574, 8.473, 6.711], [0.241, 3.421, 5.703], [9.214, 2.897, 6.02], [8.609, 2.578, 12.032], [8.537, 1.519, 5.36], [8.112, 7.9, 6.027], [5.745, 7.101, 8.785], [7.882, 7.853, 7.648], [10.353, 6.924, 7.896], [10.137, 3.537, 10.161], [9.063, 1.192, 9.823], [0.154, 7.417, 9.428], [1.934, 0.76, 11.801], [8.404, 7.593, 11.207], [0.4, 6.025, 10.192], [7.291, 6.694, 8.637], [4.309, 4.074, 6.933], [5.751, 10.202, 13.232], [0.352, 9.668, 17.172], [3.362, 9.729, 8.443], [4.557, 2.524, 7.245], [8.149, 4.062, 5.635], [8.451, 0.153, 7.509], [8.473, 1.536, 8.378], [0.542, 1.484, 11.493], [3.974, 10.311, 9.811], [7.405, 5.312, 7.789], [1.44, 8.351, 9.351], [3.285, 7.091, 8.009], [7.002, 2.208, 8.447], [9.685, 7.836, 5.593], [5.771, 9.073, 12.094], [9.69, 2.19, 10.94], [7.854, 6.491, 10.131], [2.972, 3.756, 13.412], [0.828, 1.887, 14.934], [0.873, 0.329, 14.56], [3.871, 2.409, 13.148], [2.557, -0.119, 10.622], [3.196, 1.799, 11.856], [4.376, 4.826, 8.368], [2.149, 4.79, 12.395], [8.918, 6.735, 12.505], [0.646, 4.96, 12.988], [0.816, 4.524, 9.752], [0.984, 4.418, 8.124], [5.485, 2.497, 13.189], [3.675, 1.529, 14.49], [9.368, 2.627, 7.618], [1.318, 9.918, 15.858], [7.318, 6.586, 5.462], [1.026, 5.926, 5.867], [5.529, 4.662, 6.007], [8.35, 7.958, 19.543], [2.986, 6.357, 23.108], [5.473, 1.111, 24.868], [2.986, 9.857, 23.11], [8.526, 4.63, 19.324], [5.515, 6.358, 22.911], [0.268, 6.353, 22.932], [7.336, 6.096, 19.957], [5.472, 4.609, 24.865], [2.674, 1.104, 24.928], [1.497, 1.16, 20.601], [7.913, 8.105, 24.931], [0.228, 4.604, 24.888], [5.473, 8.114, 24.861], [8.242, 2.85, 23.116], [4.844, 2.538, 18.822], [5.363, 9.771, 20.825], [5.682, 0.951, 14.791], [4.316, 8.073, 21.332], [4.788, 4.588, 21.203], [9.577, 8.046, 21.3], [5.515, 9.864, 22.907], [1.525, 6.355, 24.511], [-0.618, 6.424, 19.209], [0.617, 6.423, 20.849], [0.165, 6.22, 17.024], [9.36, 1.102, 23.411], [0.509, 2.955, 20.852], [6.766, 9.856, 24.496], [4.688, 9.736, 18.926], [0.269, 9.856, 22.93], [7.23, 8.401, 17.983], [9.287, 4.81, 17.429], [1.524, 2.853, 24.511], [1.061, 4.609, 16.16], [9.357, 4.602, 23.414], [1.971, 6.606, 17.89], [6.766, 6.355, 24.498], [1.524, 9.855, 24.512], [8.242, 9.853, 23.114], [4.546, 6.495, 19.061], [1.878, 2.298, 17.595], [5.517, 2.854, 22.908], [5.529, 2.726, 20.795], [3.975, 5.027, 16.828], [-0.717, 2.786, 19.172], [6.765, 2.852, 24.497], [2.673, 8.105, 24.927], [4.104, 4.607, 23.392], [8.34, 1.271, 19.699], [5.53, 6.497, 20.794], [0.27, 2.849, 22.929], [2.988, 2.856, 23.112], [5.566, 9.108, 17.247], [0.401, 9.822, 20.688], [4.242, 1.107, 21.188], [4.103, 8.108, 23.39], [4.105, 1.107, 23.391], [6.699, 0.804, 20.653], [0.229, 8.106, 24.888], [7.912, 4.602, 24.929], [4.312, 7.734, 16.615], [9.358, 8.105, 23.413], [7.358, 1.622, 17.85], [9.552, 1.217, 21.322], [-0.337, 8.234, 17.222], [0.229, 1.106, 24.888], [7.915, 1.101, 24.93], [9.608, 0.343, 16.872], [8.243, 6.354, 23.119], [2.672, 4.606, 24.926], [5.554, 5.228, 12.238], [-0.196, 2.846, 16.803], [5.534, 2.813, 16.008], [7.158, 9.74, 15.575], [9.831, 5.842, 13.741], [6.138, 2.839, 17.608], [3.664, 6.453, 17.601], [9.769, 10.272, 14.291], [7.169, 3.907, 12.924], [4.857, 0.24, 16.426], [8.77, 4.738, 14.368], [6.835, 4.295, 17.935], [1.698, 10.461, 13.206], [6.776, 8.358, 20.739], [1.516, 8.178, 20.668], [-0.155, 6.79, 15.002], [9.556, 4.593, 21.222], [5.02, 7.754, 12.641], [2.877, 3.277, 15.9], [7.387, 3.153, 20.24], [1.134, 10.026, 18.542], [9.165, 9.894, 19.527], [1.559, 4.622, 20.615], [8.544, 0.188, 15.449], [2.986, 0.922, 18.892]]}, "notes_on_the_results": {"known_limit": "Where our DFT code holds a lanthanide's 4f shell in the core, it uses pslibrary's PAW files with an added f projector. That projector was set by agreement with VASP, so a repeat in VASP isn't wholly independent. "}, "run_times": ["melt and quench of 2 cells with the learned potential PET-MAD, 64 runs (168 atoms): 2,203 to 5,305 s each on 4 vCPUs (AMD EPYC, Intel Xeon).", "r²SCAN relaxation in our DFT code, 128 runs (168 atoms): 153 to 782 s each on 16 vCPUs (AMD EPYC, Intel Xeon).", "HSE06 single point in our DFT code, 4 runs (168 atoms): 536 to 917 s each on 16 vCPUs (AMD EPYC)."]}